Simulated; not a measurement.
{"formula": "Li4CeCu3F12", "space_group": "Im-3", "property": "optical response and colour of a metal", "method": {"name": "r²SCAN+U (U = 1 eV on Ce)", "program": "dft", "known_error": "In our tests on 21 metals, its reflectance near 633 nm missed the measured one by 4 percentage points in the median, but by 19 to 28 in copper, TiN and AuAl₂, and in an earlier test by 38 in VN."}, "notes": ["The spectrum is that of independent particles, without local fields or spin–orbit coupling. The free electrons' damping isn't calculated, but taken as 0.1 eV. The transitions between bands are smeared by 0.1 eV, and their lifetimes, which would smooth peaks and dips, are left out.", "A reflectance is a flat surface's at normal incidence, and the colour is that of its mirror reflection in daylight. They and ε are means over polarisations. The film is free-standing and has that mean ε, and the sunlight is AM1.5G. The sphere is far smaller than the wavelength, and a value for a range is a mean over photon energy.", "These are the figures of the magnetic order that is given, and can change much with that order. The plasma energy and colour can be far off if the moments are false. Correlation, which makes the electrons of a narrow f band heavier, is left out, so the real plasma energies are probably lower. r²SCAN+U misplaces the f levels of Ce, so the transitions from or to them are unreliable.", "The lowest plasmon is taken as the first energy at which ε₁ rises through zero with an ε₂ under 2, or under 5 if that zero is sharp.", "The remaining notes are on the crystal's structure and ground state.", "r²SCAN+U can choose the wrong magnetic order, or give one to a crystal that really has none."], "caution": "The crystal's structure or ground state is in some doubt; see the notes after the results.", "values": {"unscreened_plasma_energy_of_free_electrons_eV": 0.16, "lowest_plasmon_eV": null, "interband_onset_eV": 4.67, "reflectance_percent": {"450 nm": 6, "550 nm": 6, "633 nm": 6, "650 nm": 6}, "permittivity_at_633_nm": {"ε1": 2.6, "ε2": 0.11}, "interband_ε2": {"0.5 eV": 0.0, "0.75 eV": 0.0, "1 eV": 0.0, "1.25 eV": 0.0, "1.5 eV": 0.0, "2 eV": 0.05, "3 eV": 0.0, "5 eV": 0.58}, "colour_CIELAB": {"L*": 29, "a*": -1, "b*": -1, "C*": 1}, "sunlight_absorbed_by_an_opaque_piece_percent": 94, "daylight_through_a_10_nm_film_percent": 99, "absorption_of_a_small_sphere_in_water_um2_per_um3": {"400 to 700 nm": 0.24, "700 to 1350 nm": 0.03}, "mean_interband_ε2_from_800_to_2500_nm": 0.0}, "structure": {"cell": {"a": 7.413}, "sites": [["Li", "8c", 0.25, 0.25, 0.25], ["Ce", "2a", 0, 0, 0], ["Cu", "6b", 0, 0.5, 0.5], ["F", "24g", 0, 0.1732, 0.2987]], "relaxed_in": "r²SCAN+U (U = 1 eV on Ce)", "starting_structure": "a calculated one from the Alexandria database"}, "ground_state": {"method": "r²SCAN+U", "program": "dft", "energy_above_hull_meV_per_atom": 27, "magnetic_order": "ferromagnetic", "kind_of_order_is_decided_in_this_method": false}, "notes_on_the_results": {"notes": ["The mean ε₁ doesn't rise through zero between 0.1 and 24 eV, so it has no plasmon there.", "Up to 8 eV, the mean ε₂ of the transitions between bands has local peaks of 0.21 at 1.9 eV, 1.1 at 4.7 eV, 0.95 at 5.8 eV and 1.2 at 7.8 eV. It first reaches 1 at 4.67 eV.", "Between 0.5 and 5 eV, a small sphere of it in water absorbs with its most prominent peak at 4.76 eV, where its cross-section for each volume is 13 μm² per μm³ and ε is 3.1 + 1.1i. The sphere's plasmon needs ε₁ near −3.5 and a small ε₂.", "The remaining notes are on the crystal's structure and ground state.", "The magnetic order is undecided, since the lowest states are too close to rank with confidence.", "The ground state's Fermi level lies less than 0.1 eV above a gap of about 0.4 eV, with 1 electron between them for every 20 atoms, and less than 0.1 eV below a gap of about 1.6 eV, with 2 holes between them for every 20 atoms.", "The crystal comes out as a metal with its U, which suits insulators: a U favours moments, and an order of charges or orbitals that would open a gap can be missed."]}, "run_times": {"this_property": ["r²SCAN+U single point with independent-particle optics (20 atoms, 8×8×8 k-mesh, 81 empty bands, k·p interpolation between the k-points, spin-polarised): 14 min on 16 vCPUs (Intel Xeon)."]}}